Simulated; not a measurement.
{"formula": "Sn2SbTe", "space_group": "R3m", "property": "relaxed structure and formation energy", "method": {"name": "r²SCAN+rVV10", "program": "dft", "known_error": "On layered crystals in our tests, it missed measured formation enthalpies by 0.08 eV per atom and volumes by 1.9% on average. Its competing phases and elements may have used any of our builds. Put on one zero, their energies agreed within 0.13 meV per atom in nine of ten, but about one magnetic run in fifty ended in another state."}, "notes": ["The values with spin–orbit coupling rest on a further run, with no atom moved. All the others leave it out.", "The hull is built from a list of measured and predicted phases of these elements, in the same method. Most of those were relaxed by a learned potential and then loosely by DFT, which in a few left the potential's cell as it was.", "The states at the Fermi level are averaged over about 0.1 eV.", "A label such as Sn1 counts that element's sites, in the structure's order.", "The formation energy is relative to grey Sn, rhombohedral Sb and trigonal Te.", "Our list of phases has no other structure of this formula, so none was compared."], "values": {"formation_energy_eV_per_atom": -0.065, "energy_above_hull_meV_per_atom": 84, "cohesive_energy_eV_per_atom": 3.12, "band_gap_eV": 0.0, "states_at_fermi_level_per_eV_per_atom": 0.51, "unenhanced_sommerfeld_coefficient_mJ_per_K2_per_mol_of_atoms": 1.2, "density_g_per_cm3": 6.52, "volume_Å3_per_atom": 31.01, "magnetic_order": "none", "formation_energy_with_spin_orbit_eV_per_atom": -0.063, "band_gap_with_spin_orbit_eV": 0.0, "states_at_fermi_level_with_spin_orbit_per_eV_per_atom": 0.5, "dimensions_of_bonding": 2, "is_polar": true, "nearest_neighbours_Å": {"Sn–Sb": 2.93, "Sn–Te": 3.0}, "neighbours": {"Sn1": "3 Te at 3.00 Å and 3 Sb at 3.19 Å", "Sn2": "3 Sb at 2.93 Å and 3 Te at 3.56 Å", "Sb": "6 Sn (3 at 2.93 and 3 at 3.19 Å) [octahedron, angles 83 to 93°]", "Te": "6 Sn (3 at 3.00 and 3 at 3.56 Å)"}, "lowest_mixture_of_other_formulas": [{"formula": "SnTe", "space_group": "Fm-3m", "share_of_atoms": 0.5, "formation_energy_eV_per_atom": -0.283, "structure_is_from": "the Materials Project"}, {"formula": "SnSb", "space_group": "C2/m", "share_of_atoms": 0.5, "formation_energy_eV_per_atom": -0.014, "structure_is_by_analogy": true}], "energy_above_that_mixture_meV_per_atom": 84}, "structure": {"cell": {"a": 4.239, "c": 23.912}, "sites": [["Sn", "3a", 0, 0, 0], ["Sn", "3a", 0, 0, 0.1808], ["Sb", "3a", 0, 0, 0.5812], ["Te", "3a", 0, 0, 0.406]], "relaxed_in": "r²SCAN+rVV10", "before_relaxation": {"source": "a calculated one from the Alexandria database", "space_group": "R3m", "cell": {"a": 4.296, "c": 24.054}, "sites": [["Sn", "3a", 0, 0, 0], ["Sn", "3a", 0, 0, 0.1798], ["Sb", "3a", 0, 0, 0.5805], ["Te", "3a", 0, 0, 0.4069]]}}, "notes_on_the_results": {"notes": ["DFT reaches this structure both by itself and after a learned potential has taken the relaxation's first steps. No distortion of lower symmetry was looked for, except any that an order of spins or orbitals brings, so the crystal may be unstable against one.", "Through its 3 Te, each Sn shares a face with 1 Sn, and corners with 12 Sn (Sn–Te–Sn 73 to 134°). That count leaves out Sb.", "The strongest bonds, judged by their lengths, form layers, and the shortest contact between those is Sn–Te at 3.56 Å.", "No lower state came from starting with parallel or opposed spins."]}, "run_times": {"relaxation_and_ground_state": ["The learned potential PET-MAD, first guess at the structure, which DFT may not use (4 atoms): 15 s on 4 vCPUs (Intel Xeon).", "r²SCAN+rVV10 single point, 7 runs: from 11 s (4 atoms, 338 k-points, light settings) to 23 s (4 atoms, 81 k-points, spin-polarised) on 4 vCPUs (Intel Xeon), summing to 2.0 min.", "r²SCAN+rVV10 single point, 2 runs (8 atoms, 196 k-points, spin-polarised, light settings): 11 to 12 s each on 16 vCPUs (Intel Xeon).", "r²SCAN+rVV10 relaxation, 3 runs (4 atoms): from 14 s (196 k-points, 6 steps) to 26 s (338 k-points, 8 steps) on 4 vCPUs (Intel Xeon), summing to 54 s.", "r²SCAN+rVV10 relaxation (4 atoms, 2,048 k-points, 8 steps): 28 s on 16 vCPUs (Intel Xeon).", "r²SCAN+rVV10 single point with band energies (4 atoms, 400 k-points, bands at 213 k-points): 37 s on 4 vCPUs (Intel Xeon).", "r²SCAN+rVV10 single point with density of states (4 atoms, 1,323 k-points): 30 s on 16 vCPUs (Intel Xeon).", "r²SCAN+rVV10+SOC single point with density of states (4 atoms, 1,323 k-points): 26 s on 16 vCPUs (Intel Xeon).", "Together these used 44 vCPU-minutes."]}}